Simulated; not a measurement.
{"fragment": "SiH", "formula": "SiH", "face": "ZrSi₂(021)", "about": "Part of a network of reactions for the thermal atomic layer deposition of ZrSi2 on itself. The slab was cut from the crystal at rev-vdW-DF2's lattice (a = 3.698, b = 14.789, c = 3.674 Å), and is 8.9 Å thick, with its lowest 56% of atoms held and Si outermost. In rev-vdW-DF2 it had the lowest surface energy, by only 2.8%, of 36 endings of 9 low-index faces that aren't polar, each in its smallest cell, at chemical potentials midway between those of the film's equilibria with its two neighbouring solids. In rev-vdW-DF2's tests of this slab with Cl, CO and an adatom, a finer k-mesh than the energies' moved an energy of adsorption by up to 0.02 eV (1.3%), a wider cell (where the site was the same) by 0.03 eV (2.3%), and more held layers by 0.10 eV (7.1%), where the percentages are of those energies' mean size. By rev-vdW-DF2's static energies this ending would take up more Si even at the film's Si-poor limit, so a lone fragment here binds to a face that would probably be partly covered.", "method": "Plane-wave PAW DFT. rev-vdW-DF2 made the structures and vibrations, from starts that learned potentials proposed, and r²SCAN+rVV10, optB88-vdW and RPBE are single points on those structures. optB88-vdW is close kin to rev-vdW-DF2, so their agreement shows little, and RPBE has no dispersion, so it binds large fragments too weakly. A star marks what is adsorbed. Each fragment is alone in its cell on a clean face, where a film that grows is crowded and rough. Energies are electronic, with no zero-point energy unless they say so. The slab is Zr18Si36, with its lowest 30 atoms held, in a cell of 0.92 nm² by 25 Å, with a dipole correction. Its k-mesh is 2×2 shifted for structures and 3×3 for energies, which are extrapolated from a Gaussian smearing of 0.2 eV. Each energy had a search for lower electronic states. rev-vdW-DF2's also tested for a magnet, and the other methods have spin only where it found one. Free molecules and solids were relaxed in rev-vdW-DF2 too, in cells and meshes of their own, and each method has one cutoff for them and the slab. Atoms count as bonded within 1.22 times the sum of their covalent radii plus 0.1 Å, and hollows of different stacking aren't told apart. Wavenumbers are with the slab held still, so by the reduced mass the stretch of a bond to one of its atoms is too low, by up to about half where that atom is much the lighter.", "search": "The learned potential PET-MAD relaxed 32 starts, which were made by docking it at random sites. It then tried 16 changes to the lowest. Another learned potential relaxed 48 more starts. DFT relaxed 3 of the proposed structures.", "known_errors": ["Against 9 binding energies of H, O and small molecules on Ru, Rh and Ir, derived from measurements, the mean absolute error was 0.33 eV (29% of the mean size) in rev-vdW-DF2, 0.49 (43%) in r²SCAN+rVV10, 0.33 (29%) in optB88-vdW and 0.29 (25%) in RPBE. In rev-vdW-DF2, all of them were too strong. RPBE's error is mostly that of NH₃ and two alkanes, which it binds too weakly or not at all. In rev-vdW-DF2, 7 differences between them of over 0.2 eV (0.61 on average) were 25% off, and 100% had the right sign. So rev-vdW-DF2 missed our pass mark (0.2 eV and 25%, with differences under 50% off and 85% right in sign). Trends between faces are barely tested. No measured case had a halogen, a precursor or a large ligand, or was on Mo or a compound.", "A random 75 early fragments were searched again, about three times as hard and from another seed. In rev-vdW-DF2 that found a state over 0.1 eV lower (3% of a mean formation energy) in 6 of them, by at most 0.8 eV. The larger ones among them had had about 50 to 65 starts on PET-MAD, where later ones have 112."], "formation_energy_eV": {"reaction": "SiH4(g) → SiH* + 1.5 H2(g)", "rev-vdW-DF2": -0.77, "r²SCAN+rVV10": -0.86, "optB88-vdW": -0.65, "RPBE": -0.48, "range": "0.38 eV, 55% of their mean size (0.21 eV without RPBE)", "signs": "agree"}, "in_rev-vdW-DF2": {"bonded": "Si to 2 Si and 2 Zr", "bonds_to_the_slab_Å": {"Si1–Si(s)": [2.25, 2.31], "Si1–Zr(s)": [2.91, 2.92]}, "own_bonds_Å": {"Si1–H2": 1.49}, "bader_charge_e": -0.32, "bader_charges_e": {"Si1": 0.28, "H2": -0.6}, "work_function_eV": {"clean": 4.95, "with_it": 4.78}, "d_band_centre_of_the_bonded_atoms_when_clean_eV": 1.29, "largest_move_of_a_slab_atom_Å": 0.11, "wavenumbers_cm-1": "89 293 357 361 550 2124", "poses_and_their_eV_above_it_on_the_structures_mesh": [["Si to 2 Si and 2 Zr", 0.0], ["Si to 3 Si and 2 Zr", 0.09], ["Si to 2 Si and 2 Zr; H to 1 Zr", 0.22]], "structure_Å": "Si1 0.00 0.00 0.91; H2 -0.09 0.06 2.40; Zr(s) -0.77 -1.75 -1.29; Zr(s) 1.33 1.37 -1.29; Si(s) -1.48 0.99 -0.47; Si(s) 1.79 -1.20 0.08"}, "run_times": ["a search for a fragment's poses with the learned potential PET-MAD (56 atoms): 109 s on 16 vCPUs (Intel Xeon).", "relaxations with a learned potential, and not DFT (56 atoms): 5 s on one shared H100.", "rev-vdW-DF2 relaxation of a slab, 4 runs (54 to 56 atoms): 18 to 106 s each on 16 vCPUs (AMD EPYC, Intel Xeon).", "rev-vdW-DF2 single point on a slab, with a search for lower electronic states, 4 runs (54 to 56 atoms): 11 to 97 s each on 16 vCPUs (AMD EPYC).", "r²SCAN+rVV10 single point on a slab, with a search for lower electronic states, 2 runs (54 to 56 atoms): 47 to 105 s each on 16 vCPUs (Intel Xeon).", "optB88-vdW single point on a slab, with a search for lower electronic states, 2 runs (54 to 56 atoms): 42 to 50 s each on 16 vCPUs (Intel Xeon).", "RPBE single point on a slab, with a search for lower electronic states, 2 runs (54 to 56 atoms): 16 to 66 s each on 16 vCPUs (AMD EPYC, Intel Xeon).", "rev-vdW-DF2 force constants of an adsorbate by finite differences in the DFT code (56 atoms): 150 s on 16 vCPUs (AMD EPYC)."]}